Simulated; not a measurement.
{"material": "amorphous BLaO₃ on GaSb", "family": "amorphous insulators on silicon, germanium and other cubic channels", "design": {"channel": "GaSb", "host": "La", "guest": "B", "share": 0.5, "nitrogen": 0}, "what": "one periodic stack of amorphous BLaO₃ and GaSb(001), with two interfaces", "formula": "Ga48La32B32O108Sb40", "method": "A stack is periodic, with two abrupt interfaces on GaSb(001), and has no native oxide, interlayer, hydrogen or fixed charge. Both of the channel's faces end in Ga. The insulator has just enough extra anions to take the electrons of the faces' cut bonds. The insulator was melted and quenched between the faces by the learned potential PET-MAD, with every mass set to 25 u, under restraints that keep the channel whole, its back bonds free of anions, the anions apart and the film unpolarised. Then r²SCAN relaxed it for up to about eight steps at one k-point, with the channel's inner planes held, and lined up the two sides by the potentials at their atoms. The insulator's edges are medians over 6 cells of the glass alone, which PET-MAD quenched and r²SCAN relaxed. They are from PBE0 with 1/ε∞ of exact exchange, in one snapshot of PET-MAD's zero-point and 300 K vibrations. The channel's edges are HSE06's at r²SCAN's lattice, with the valence edge raised as spin–orbit coupling raises r²SCAN's. The code is our DFT code, but for the channel's lattice and spin–orbit shift and the glass's ε∞, which are VASP's.", "check_against_measurements": {"summary": "This method failed its check, against internal photoemission from one group on 12 channels and photoemission from seven groups on silicon. Between channels, a change in the insulator's conduction edge over the channel's valence edge was 0.68 eV off (root mean square), where 0.5 was allowed and predicting no change gives 0.70. A change of insulator was 0.69 eV off for electrons, against 0.64, and 0.87 for holes, against 0.92. Without silica, both were about twice as far off as predicting no change. Against internal photoemission, the conduction edges of insulators other than silica lay 0.5 eV too low on silicon, on average, and 0.5 eV too high on germanium. Barriers for holes were 0.7 eV too high on average, and Al₂O₃'s and HfO₂'s on silicon 0.9 to 2.3 eV too high. Nine of the alloy channels weren't compared, SiGe among them. The channel's gap, which the barrier for electrons subtracts, is unchecked, as are the density, the permittivity and the bonds.", "properties": {}}, "caveats": ["The potential feels no long-range field, and it sets where the ions near the interface end up, and so the interface's dipole. Melting eight pairs again in r²SCAN moved their mean barriers by up to 0.7 eV, and the standard errors leave that out.", "A stack has a gap if r²SCAN gives it over 0.3 eV at its one k-point. The others are averaged in, and the mean is unsound if they are the majority.", "By our own rule, a cell is partly crystallised if its cations' strongest Bragg peak is over half a perfect crystal's. Glassy ones have 0.15 to 0.4 of it, and some lie between.", "The hybrid's gaps of these glasses can miss those of real films by about 2 eV either way. Silica's is 9.9 eV against a measured 8.9 (Afanas'ev and Stesmans, 2000)."], "this_stack": {"electron_barrier_ev": 2.931, "hole_barrier_ev": 3.323, "r2scan_gap_at_one_k_point_ev": 1.171}, "mean_of_all_stacks": {"electron_barrier_ev": 3.051, "hole_barrier_ev": 3.205, "percent_with_a_gap": 90.0}, "partly_crystallised": false, "strongest_bragg_peak_of_the_cations": 0.116, "mean_atom_of_the_channel_faces": {"bonds_to_insulator_anions": 2.0, "bonds_to_insulator_cations": 0.0, "bonds_along_the_face": 0.0, "share_with_under_four_bonds": 0.0}, "largest_force_left_ev_angstrom": 0.197, "quench_ps": 13.8, "structure_from_learned_potential": {"lattice_angstrom": [[12.272, 0.0, 0.0], [0.0, 12.272, 0.0], [0.0, 0.0, 33.516]], "sites_fractional": [["Ga", 0.9777, 0.9633, 0.452], ["Ga", 0.2831, 0.2937, 0.4599], ["Ga", 0.0536, 0.5651, 0.4584], ["Ga", 0.2609, 0.7611, 0.4505], ["Ga", 0.4593, 0.9535, 0.4546], ["Ga", 0.7323, 0.2492, 0.4671], ["Ga", 0.4936, 0.4734, 0.4649], ["Ga", 0.765, 0.7634, 0.4479], ["Sb", 0.1317, 0.3913, 0.4166], ["Sb", 0.372, 0.1269, 0.4156], ["Sb", 0.129, 0.8778, 0.4064], ["Sb", 0.3856, 0.6174, 0.4148], ["Sb", 0.6265, 0.3726, 0.4139], ["Sb", 0.8757, 0.1344, 0.419], ["Sb", 0.6169, 0.8738, 0.4092], ["Sb", 0.886, 0.623, 0.4102], ["Ga", 0.0007, 0.2521, 0.3698], ["Ga", 0.254, 0.0089, 0.3652], ["Ga", 0.0015, 0.7511, 0.3637], ["Ga", 0.2551, 0.5044, 0.3667], ["Ga", 0.4999, 0.2478, 0.3676], ["Ga", 0.7533, 0.0078, 0.3689], ["Ga", 0.4979, 0.745, 0.3655], ["Ga", 0.7504, 0.4973, 0.3668], ["Sb", 0.125, 0.125, 0.3204], ["Sb", 0.375, 0.375, 0.3204], ["Sb", 0.125, 0.625, 0.3204], ["Sb", 0.375, 0.875, 0.3204], ["Sb", 0.625, 0.125, 0.3204], ["Sb", 0.875, 0.375, 0.3204], ["Sb", 0.625, 0.625, 0.3204], ["Sb", 0.875, 0.875, 0.3204], ["Ga", 0.0, 0.0, 0.2746], ["Ga", 0.25, 0.25, 0.2746], ["Ga", 0.0, 0.5, 0.2746], ["Ga", 0.25, 0.75, 0.2746], ["Ga", 0.5, 0.0, 0.2746], ["Ga", 0.75, 0.25, 0.2746], ["Ga", 0.5, 0.5, 0.2746], ["Ga", 0.75, 0.75, 0.2746], ["Sb", 0.125, 0.375, 0.2288], ["Sb", 0.375, 0.125, 0.2288], ["Sb", 0.125, 0.875, 0.2288], ["Sb", 0.375, 0.625, 0.2288], ["Sb", 0.625, 0.375, 0.2288], ["Sb", 0.875, 0.125, 0.2288], ["Sb", 0.625, 0.875, 0.2288], ["Sb", 0.875, 0.625, 0.2288], ["Ga", 0.0, 0.25, 0.1831], ["Ga", 0.25, 0.0, 0.1831], ["Ga", 0.0, 0.75, 0.1831], ["Ga", 0.25, 0.5, 0.1831], ["Ga", 0.5, 0.25, 0.1831], ["Ga", 0.75, 0.0, 0.1831], ["Ga", 0.5, 0.75, 0.1831], ["Ga", 0.75, 0.5, 0.1831], ["Sb", 0.125, 0.125, 0.1373], ["Sb", 0.375, 0.375, 0.1373], ["Sb", 0.125, 0.625, 0.1373], ["Sb", 0.375, 0.875, 0.1373], ["Sb", 0.625, 0.125, 0.1373], ["Sb", 0.875, 0.375, 0.1373], ["Sb", 0.625, 0.625, 0.1373], ["Sb", 0.875, 0.875, 0.1373], ["Ga", 0.9997, 0.0015, 0.0909], ["Ga", 0.2538, 0.2492, 0.092], ["Ga", 0.004, 0.4935, 0.0906], ["Ga", 0.251, 0.7459, 0.0921], ["Ga", 0.508, 0.9999, 0.0899], ["Ga", 0.7596, 0.2406, 0.0873], ["Ga", 0.5007, 0.5042, 0.0908], ["Ga", 0.7491, 0.7493, 0.091], ["Sb", 0.1332, 0.3655, 0.0431], ["Sb", 0.3927, 0.1413, 0.046], ["Sb", 0.1364, 0.8819, 0.0477], ["Sb", 0.3796, 0.6357, 0.0444], ["Sb", 0.6329, 0.3832, 0.045], ["Sb", 0.891, 0.1114, 0.0356], ["Sb", 0.629, 0.8733, 0.0425], ["Sb", 0.8839, 0.6292, 0.0474], ["Ga", 0.0786, 0.1918, 0.9966], ["Ga", 0.2794, 0.9996, 0.0055], ["Ga", 0.99, 0.7801, 0.0049], ["Ga", 0.2739, 0.4873, 0.0021], ["Ga", 0.4792, 0.3051, 0.9983], ["Ga", 0.7826, 0.9494, 0.9919], ["Ga", 0.4669, 0.7966, 0.9961], ["Ga", 0.7385, 0.5319, 0.0023], ["B", 0.3903, 0.5807, 0.6664], ["La", 0.8351, 0.2687, 0.5736], ["O", 0.1455, 0.6798, 0.477], ["O", 0.3166, 0.1039, 0.5333], ["La", 0.3442, 0.1525, 0.767], ["O", 0.065, 0.8646, 0.9071], ["B", 0.4186, 0.1337, 0.6286], ["O", 0.3567, 0.2249, 0.6211], ["O", 0.6331, 0.9395, 0.6664], ["O", 0.5099, 0.7859, 0.5671], ["O", 0.9374, 0.2164, 0.7644], ["B", 0.7344, 0.358, 0.6996], ["B", 0.8432, 0.2016, 0.7856], ["La", 0.5234, 0.6371, 0.8752], ["O", 0.5657, 0.3943, 0.8697], ["O", 0.9934, 0.9815, 0.8586], ["O", 0.3985, 0.3668, 0.4842], ["O", 0.9714, 0.8283, 0.6667], ["La", 0.6264, 0.0582, 0.6066], ["O", 0.2791, 0.9024, 0.9093], ["O", 0.7091, 0.0047, 0.9478], ["O", 0.2579, 0.0642, 0.8443], ["O", 0.8129, 0.0954, 0.6337], ["O", 0.1147, 0.2964, 0.6878], ["B", 0.6327, 0.3664, 0.5966], ["O", 0.6276, 0.6876, 0.7747], ["O", 0.3696, 0.7959, 0.8606], ["O", 0.1233, 0.5331, 0.5616], ["B", 0.3708, 0.8832, 0.8876], ["O", 0.6187, 0.7803, 0.8544], ["O", 0.2013, 0.0287, 0.7536], ["B", 0.127, 0.527, 0.7333], ["O", 0.8814, 0.6236, 0.6844], ["La", 0.3977, 0.3666, 0.9055], ["O", 0.0617, 0.6972, 0.9632], ["O", 0.8196, 0.0176, 0.7227], ["La", 0.1997, 0.7294, 0.9044], ["O", 0.4234, 0.0423, 0.6049], ["La", 0.5339, 0.9229, 0.8245], ["O", 0.8367, 0.0992, 0.8052], ["La", 0.15, 0.0532, 0.906], ["O", 0.9838, 0.4012, 0.5607], ["O", 0.5041, 0.1442, 0.6561], ["La", 0.4704, 0.3271, 0.6782], ["La", 0.6947, 0.5865, 0.718], ["O", 0.2478, 0.5443, 0.8215], ["B", 0.7908, 0.5225, 0.8452], ["O", 0.9598, 0.0848, 0.9318], ["O", 0.2803, 0.6437, 0.5569], ["La", 0.1044, 0.3723, 0.6214], ["O", 0.6621, 0.6698, 0.58], ["B", 0.2215, 0.1447, 0.5199], ["O", 0.6705, 0.7481, 0.6738], ["O", 0.7782, 0.5421, 0.8047], ["O", 0.7157, 0.4335, 0.5829], ["O", 0.5184, 0.9988, 0.5039], ["O", 0.3664, 0.3898, 0.9763], ["La", 0.0617, 0.0786, 0.8022], ["O", 0.5582, 0.154, 0.543], ["O", 0.631, 0.6339, 0.9911], ["B", 0.7402, 0.0384, 0.8046], ["B", 0.0298, 0.4845, 0.5423], ["O", 0.3411, 0.5644, 0.8836], ["La", 0.6255, 0.0995, 0.7146], ["O", 0.2997, 0.4532, 0.5728], ["O", 0.1826, 0.0909, 0.9759], ["O", 0.014, 0.5179, 0.9476], ["O", 0.5575, 0.5303, 0.9355], ["O", 0.83, 0.824, 0.7477], ["O", 0.0354, 0.9332, 0.754], ["B", 0.1483, 0.9338, 0.7467], ["O", 0.352, 0.8614, 0.4783], ["O", 0.9752, 0.6753, 0.8037], ["O", 0.4631, 0.9446, 0.89], ["O", 0.7898, 0.5048, 0.9517], ["La", 0.8066, 0.0462, 0.8906], ["O", 0.5335, 0.5324, 0.7501], ["O", 0.0213, 0.0206, 0.6648], ["B", 0.265, 0.5104, 0.8597], ["La", 0.882, 0.6636, 0.9259], ["La", 0.4751, 0.5878, 0.5729], ["O", 0.8658, 0.2464, 0.9125], ["O", 0.0236, 0.6238, 0.8724], ["O", 0.7795, 0.3354, 0.5077], ["La", 0.747, 0.5378, 0.5252], ["B", 0.4683, 0.8938, 0.7369], ["O", 0.8114, 0.4214, 0.7192], ["O", 0.659, 0.26, 0.6048], ["B", 0.6184, 0.774, 0.5762], ["O", 0.2964, 0.2928, 0.717], ["O", 0.4574, 0.623, 0.8048], ["La", 0.6997, 0.3716, 0.917], ["O", 0.4422, 0.1025, 0.8287], ["O", 0.6486, 0.0736, 0.7864], ["O", 0.8431, 0.4308, 0.8584], ["O", 0.0221, 0.9253, 0.5079], ["B", 0.5756, 0.0982, 0.5085], ["O", 0.1778, 0.6181, 0.7437], ["O", 0.0375, 0.2554, 0.9466], ["O", 0.6445, 0.4147, 0.6849], ["O", 0.127, 0.0831, 0.5162], ["La", 0.0959, 0.7314, 0.5422], ["O", 0.5235, 0.8264, 0.7098], ["La", 0.5303, 0.0787, 0.9326], ["B", 0.9671, 0.5525, 0.683], ["B", 0.5608, 0.6195, 0.9601], ["O", 0.7402, 0.9452, 0.8257], ["O", 0.538, 0.2677, 0.9485], ["B", 0.8305, 0.9217, 0.7352], ["O", 0.2009, 0.5645, 0.9616], ["O", 0.0154, 0.5331, 0.7222], ["O", 0.1758, 0.4275, 0.7362], ["O", 0.7687, 0.2792, 0.7917], ["O", 0.7551, 0.6019, 0.8714], ["O", 0.915, 0.9372, 0.6128], ["B", 0.2405, 0.5414, 0.5628], ["La", 0.9106, 0.4209, 0.7807], ["O", 0.4941, 0.7095, 0.9501], ["O", 0.3928, 0.9221, 0.9812], ["O", 0.3688, 0.1651, 0.8919], ["O", 0.7456, 0.716, 0.4993], ["La", 0.8288, 0.8729, 0.5315], ["O", 0.2202, 0.4187, 0.877], ["La", 0.5807, 0.2524, 0.8214], ["O", 0.9224, 0.7365, 0.5657], ["O", 0.6865, 0.8628, 0.5822], ["B", 0.0912, 0.5859, 0.9608], ["O", 0.0178, 0.5166, 0.6505], ["O", 0.2197, 0.253, 0.5093], ["O", 0.1733, 0.2409, 0.7929], ["O", 0.7481, 0.2482, 0.6948], ["La", 0.3566, 0.4532, 0.7736], ["B", 0.1144, 0.2872, 0.823], ["O", 0.8886, 0.8257, 0.8784], ["B", 0.8562, 0.033, 0.6047], ["B", 0.5406, 0.6183, 0.7773], ["B", 0.3546, 0.1109, 0.8558], ["O", 0.4198, 0.6477, 0.6403], ["O", 0.3631, 0.5035, 0.6893], ["La", 0.9384, 0.1771, 0.6861], ["O", 0.8564, 0.8798, 0.4617], ["O", 0.5114, 0.2376, 0.7371], ["O", 0.1332, 0.7482, 0.8361], ["O", 0.0824, 0.2229, 0.8559], ["O", 0.9896, 0.5407, 0.51], ["O", 0.4287, 0.8451, 0.7709], ["La", 0.0212, 0.7489, 0.7349], ["O", 0.6442, 0.1431, 0.8801], ["O", 0.5583, 0.5251, 0.5111], ["B", 0.1929, 0.3315, 0.713], ["O", 0.1805, 0.9106, 0.5473], ["O", 0.5247, 0.4015, 0.5979], ["O", 0.0621, 0.3861, 0.8192], ["B", 0.0422, 0.6801, 0.8368], ["O", 0.1949, 0.8347, 0.7393], ["B", 0.9499, 0.1953, 0.9316], ["B", 0.9837, 0.8855, 0.8807], ["B", 0.1126, 0.9744, 0.525], ["La", 0.3775, 0.9268, 0.55], ["La", 0.7788, 0.7482, 0.8208], ["La", 0.026, 0.3981, 0.8906], ["La", 0.8254, 0.745, 0.6289], ["B", 0.976, 0.9308, 0.651], ["O", 0.9664, 0.2643, 0.6245], ["La", 0.287, 0.7343, 0.7942], ["O", 0.6456, 0.1288, 0.4791], ["O", 0.4061, 0.3169, 0.8092], ["O", 0.8262, 0.0549, 0.5658], ["O", 0.4644, 0.004, 0.7341], ["B", 0.6087, 0.84, 0.6825], ["O", 0.8748, 0.8346, 0.9747], ["La", 0.405, 0.2798, 0.5536]]}, "structure_after_r2scan": {"lattice_angstrom": [[12.272, 0.0, 0.0], [0.0, 12.272, 0.0], [0.0, 0.0, 33.516]], "sites_fractional": [["Ga", 0.9727, 0.9569, 0.4515], ["Ga", 0.278, 0.2869, 0.4572], ["Ga", 0.0508, 0.5605, 0.4558], ["Ga", 0.2587, 0.7562, 0.448], ["Ga", 0.4602, 0.9498, 0.4536], ["Ga", 0.7296, 0.2439, 0.4644], ["Ga", 0.4877, 0.4687, 0.4643], ["Ga", 0.7611, 0.7571, 0.4469], ["Sb", 0.1304, 0.3893, 0.4151], ["Sb", 0.3728, 0.1234, 0.4155], ["Sb", 0.1267, 0.877, 0.406], ["Sb", 0.3853, 0.6139, 0.4141], ["Sb", 0.6231, 0.3701, 0.4134], ["Sb", 0.8756, 0.1307, 0.4188], ["Sb", 0.6158, 0.8704, 0.4083], ["Sb", 0.8846, 0.6207, 0.4089], ["Ga", 0.9995, 0.2509, 0.3693], ["Ga", 0.2534, 0.0083, 0.365], ["Ga", 0.0004, 0.75, 0.3631], ["Ga", 0.254, 0.5031, 0.3659], ["Ga", 0.4981, 0.2459, 0.367], ["Ga", 0.7522, 0.0061, 0.3687], ["Ga", 0.4965, 0.7432, 0.3647], ["Ga", 0.7479, 0.4947, 0.3664], ["Sb", 0.125, 0.125, 0.3204], ["Sb", 0.375, 0.375, 0.3204], ["Sb", 0.125, 0.625, 0.3204], ["Sb", 0.375, 0.875, 0.3204], ["Sb", 0.625, 0.125, 0.3204], ["Sb", 0.875, 0.375, 0.3204], ["Sb", 0.625, 0.625, 0.3204], ["Sb", 0.875, 0.875, 0.3204], ["Ga", 0.0, 0.0, 0.2746], ["Ga", 0.25, 0.25, 0.2746], ["Ga", 0.0, 0.5, 0.2746], ["Ga", 0.25, 0.75, 0.2746], ["Ga", 0.5, 0.0, 0.2746], ["Ga", 0.75, 0.25, 0.2746], ["Ga", 0.5, 0.5, 0.2746], ["Ga", 0.75, 0.75, 0.2746], ["Sb", 0.125, 0.375, 0.2288], ["Sb", 0.375, 0.125, 0.2288], ["Sb", 0.125, 0.875, 0.2288], ["Sb", 0.375, 0.625, 0.2288], ["Sb", 0.625, 0.375, 0.2288], ["Sb", 0.875, 0.125, 0.2288], ["Sb", 0.625, 0.875, 0.2288], ["Sb", 0.875, 0.625, 0.2288], ["Ga", 0.0, 0.25, 0.1831], ["Ga", 0.25, 0.0, 0.1831], ["Ga", 0.0, 0.75, 0.1831], ["Ga", 0.25, 0.5, 0.1831], ["Ga", 0.5, 0.25, 0.1831], ["Ga", 0.75, 0.0, 0.1831], ["Ga", 0.5, 0.75, 0.1831], ["Ga", 0.75, 0.5, 0.1831], ["Sb", 0.125, 0.125, 0.1373], ["Sb", 0.375, 0.375, 0.1373], ["Sb", 0.125, 0.625, 0.1373], ["Sb", 0.375, 0.875, 0.1373], ["Sb", 0.625, 0.125, 0.1373], ["Sb", 0.875, 0.375, 0.1373], ["Sb", 0.625, 0.625, 0.1373], ["Sb", 0.875, 0.875, 0.1373], ["Ga", 0.9981, 0.002, 0.0907], ["Ga", 0.2479, 0.2529, 0.0928], ["Ga", 0.0016, 0.4939, 0.0912], ["Ga", 0.248, 0.7477, 0.0923], ["Ga", 0.5064, 0.0004, 0.0908], ["Ga", 0.7584, 0.2404, 0.0882], ["Ga", 0.4986, 0.506, 0.0911], ["Ga", 0.7438, 0.7538, 0.0924], ["Sb", 0.1224, 0.3627, 0.0434], ["Sb", 0.3838, 0.1381, 0.0492], ["Sb", 0.1295, 0.8783, 0.0471], ["Sb", 0.3744, 0.636, 0.045], ["Sb", 0.628, 0.3784, 0.0472], ["Sb", 0.8808, 0.1079, 0.0363], ["Sb", 0.6209, 0.8718, 0.0428], ["Sb", 0.8754, 0.629, 0.0507], ["Ga", 0.0593, 0.1915, 0.9963], ["Ga", 0.2695, 0.0024, 0.0071], ["Ga", 0.9802, 0.7728, 0.0064], ["Ga", 0.2659, 0.4848, 0.0058], ["Ga", 0.4721, 0.2939, 0.0031], ["Ga", 0.7728, 0.9452, 0.9914], ["Ga", 0.4567, 0.7984, 0.9963], ["Ga", 0.723, 0.538, 0.0077], ["B", 0.3855, 0.5593, 0.6668], ["La", 0.8191, 0.2613, 0.5696], ["O", 0.1446, 0.6725, 0.4746], ["O", 0.3149, 0.0904, 0.5273], ["La", 0.3262, 0.1504, 0.7628], ["O", 0.035, 0.8333, 0.9048], ["B", 0.4036, 0.1154, 0.6222], ["O", 0.3371, 0.2026, 0.6138], ["O", 0.6111, 0.9457, 0.6643], ["O", 0.5043, 0.7718, 0.568], ["O", 0.9083, 0.2224, 0.7647], ["B", 0.6981, 0.3592, 0.6989], ["B", 0.8211, 0.2086, 0.7895], ["La", 0.508, 0.6355, 0.8757], ["O", 0.5514, 0.3743, 0.8773], ["O", 0.9759, 0.9682, 0.8597], ["O", 0.39, 0.3632, 0.4824], ["O", 0.9642, 0.8251, 0.6683], ["La", 0.6159, 0.0486, 0.6031], ["O", 0.2538, 0.8726, 0.9133], ["O", 0.6917, 0.9915, 0.9481], ["O", 0.2211, 0.0738, 0.8577], ["O", 0.7956, 0.0841, 0.6352], ["O", 0.0806, 0.296, 0.6862], ["B", 0.6181, 0.3527, 0.5948], ["O", 0.6204, 0.6527, 0.7699], ["O", 0.3423, 0.7794, 0.8608], ["O", 0.117, 0.5174, 0.5588], ["B", 0.3427, 0.8652, 0.8885], ["O", 0.5918, 0.7799, 0.8489], ["O", 0.1879, 0.0179, 0.7628], ["B", 0.1047, 0.5216, 0.7313], ["O", 0.8529, 0.6238, 0.6858], ["La", 0.3845, 0.3643, 0.9127], ["O", 0.0526, 0.6864, 0.9668], ["O", 0.7974, 0.0138, 0.7256], ["La", 0.1775, 0.7013, 0.8997], ["O", 0.4135, 0.0219, 0.6002], ["La", 0.5149, 0.9352, 0.8252], ["O", 0.8151, 0.104, 0.8085], ["La", 0.1206, 0.0177, 0.9127], ["O", 0.9595, 0.4076, 0.5594], ["O", 0.4859, 0.1322, 0.6502], ["La", 0.4346, 0.3127, 0.6691], ["La", 0.6428, 0.592, 0.7029], ["O", 0.2396, 0.5285, 0.8211], ["B", 0.7669, 0.5235, 0.857], ["O", 0.934, 0.0699, 0.9335], ["O", 0.2716, 0.6342, 0.5596], ["La", 0.0732, 0.3772, 0.6209], ["O", 0.659, 0.6586, 0.5796], ["B", 0.2188, 0.1305, 0.515], ["O", 0.6634, 0.7588, 0.6655], ["O", 0.7566, 0.5295, 0.8168], ["O", 0.6966, 0.4237, 0.5804], ["O", 0.5207, 0.9911, 0.5034], ["O", 0.3595, 0.3825, 0.9832], ["La", 0.0395, 0.0794, 0.8049], ["O", 0.5522, 0.1532, 0.5399], ["O", 0.6046, 0.6264, 0.9966], ["B", 0.7215, 0.0407, 0.8018], ["B", 0.0182, 0.4812, 0.5398], ["O", 0.3295, 0.5491, 0.8837], ["La", 0.6036, 0.0975, 0.7121], ["O", 0.2949, 0.4429, 0.5715], ["O", 0.1661, 0.0903, 0.9779], ["O", 0.0064, 0.5108, 0.9463], ["O", 0.5378, 0.5253, 0.9389], ["O", 0.8135, 0.8178, 0.7474], ["O", 0.02, 0.926, 0.7592], ["B", 0.1328, 0.9252, 0.7536], ["O", 0.3526, 0.8545, 0.4755], ["O", 0.949, 0.6588, 0.8007], ["O", 0.4281, 0.9348, 0.8898], ["O", 0.7752, 0.5139, 0.9577], ["La", 0.7833, 0.0271, 0.8888], ["O", 0.4792, 0.5538, 0.7385], ["O", 0.0014, 0.0199, 0.67], ["B", 0.2554, 0.4934, 0.8591], ["La", 0.8712, 0.6588, 0.9261], ["La", 0.4721, 0.5737, 0.5728], ["O", 0.828, 0.226, 0.9168], ["O", 0.002, 0.6105, 0.8693], ["O", 0.7726, 0.3328, 0.5051], ["La", 0.7417, 0.531, 0.5237], ["B", 0.467, 0.879, 0.7388], ["O", 0.7637, 0.4325, 0.7194], ["O", 0.6508, 0.2491, 0.6041], ["B", 0.6141, 0.7623, 0.5758], ["O", 0.2642, 0.2838, 0.7125], ["O", 0.452, 0.6016, 0.8054], ["La", 0.6859, 0.3728, 0.9265], ["O", 0.3962, 0.0968, 0.8273], ["O", 0.6302, 0.0844, 0.7853], ["O", 0.8202, 0.4411, 0.8764], ["O", 0.016, 0.9135, 0.5067], ["B", 0.5741, 0.0932, 0.5066], ["O", 0.1585, 0.6097, 0.7429], ["O", 0.0065, 0.2456, 0.9465], ["O", 0.6065, 0.4045, 0.6809], ["O", 0.1243, 0.0688, 0.5123], ["La", 0.0897, 0.7203, 0.5392], ["O", 0.5282, 0.8194, 0.7105], ["La", 0.5084, 0.0633, 0.9336], ["B", 0.9401, 0.5564, 0.6815], ["B", 0.5432, 0.6152, 0.9629], ["O", 0.7217, 0.9388, 0.8169], ["O", 0.5263, 0.2524, 0.9536], ["B", 0.8099, 0.9167, 0.7366], ["O", 0.192, 0.5534, 0.9634], ["O", 0.9943, 0.5308, 0.7187], ["O", 0.1496, 0.4201, 0.7349], ["O", 0.7494, 0.2867, 0.7992], ["O", 0.7246, 0.6109, 0.8786], ["O", 0.9092, 0.9348, 0.6146], ["B", 0.2339, 0.5302, 0.5622], ["La", 0.8752, 0.4329, 0.7779], ["O", 0.4842, 0.709, 0.9509], ["O", 0.3874, 0.9295, 0.982], ["O", 0.3654, 0.1725, 0.8922], ["O", 0.7397, 0.71, 0.4983], ["La", 0.8217, 0.8679, 0.5299], ["O", 0.2045, 0.407, 0.8773], ["La", 0.5594, 0.2438, 0.8278], ["O", 0.9174, 0.7321, 0.5642], ["O", 0.6809, 0.8525, 0.5808], ["B", 0.082, 0.5762, 0.9623], ["O", 0.9854, 0.528, 0.6467], ["O", 0.2135, 0.2401, 0.5057], ["O", 0.1497, 0.2436, 0.7914], ["O", 0.7246, 0.2508, 0.6967], ["La", 0.3334, 0.4442, 0.7685], ["B", 0.0796, 0.2945, 0.8169], ["O", 0.8573, 0.8196, 0.8762], ["B", 0.8445, 0.0261, 0.6061], ["B", 0.519, 0.6071, 0.7726], ["B", 0.3252, 0.1149, 0.8595], ["O", 0.4573, 0.6144, 0.6489], ["O", 0.3185, 0.4901, 0.68], ["La", 0.9111, 0.1776, 0.6861], ["O", 0.8487, 0.8773, 0.4604], ["O", 0.4773, 0.2266, 0.7263], ["O", 0.1138, 0.7261, 0.8307], ["O", 0.0349, 0.2316, 0.8486], ["O", 0.9845, 0.5388, 0.5071], ["O", 0.4287, 0.8228, 0.7712], ["La", 0.0049, 0.7452, 0.7358], ["O", 0.6083, 0.0925, 0.8745], ["O", 0.5494, 0.5185, 0.5113], ["B", 0.1624, 0.3266, 0.7106], ["O", 0.1763, 0.8977, 0.5447], ["O", 0.5088, 0.3828, 0.5962], ["O", 0.0334, 0.3963, 0.8138], ["B", 0.0201, 0.6626, 0.8327], ["O", 0.1796, 0.8278, 0.7442], ["B", 0.9195, 0.1807, 0.933], ["B", 0.9576, 0.869, 0.8786], ["B", 0.109, 0.9613, 0.5224], ["La", 0.3731, 0.9104, 0.5459], ["La", 0.7517, 0.7371, 0.8178], ["La", 0.008, 0.3912, 0.8891], ["La", 0.8268, 0.7376, 0.6269], ["B", 0.9644, 0.9293, 0.6537], ["O", 0.9402, 0.2646, 0.6231], ["La", 0.2782, 0.7186, 0.7928], ["O", 0.6468, 0.1214, 0.4778], ["O", 0.4017, 0.3102, 0.8008], ["O", 0.8151, 0.0472, 0.567], ["O", 0.4569, 0.9896, 0.7387], ["B", 0.6001, 0.8438, 0.679], ["O", 0.8654, 0.8294, 0.9763], ["La", 0.3924, 0.2693, 0.5487]]}, "definitions": "The barrier for holes is the channel's valence edge less the insulator's, and that for electrons is the insulator's conduction edge less the channel's. By our own rule, the glass's valence edge passes over one filled level for every 20 anions, which in oxides usually puts it 0.2 to 0.7 eV under the highest, and with nitrogen can put it further. Its conduction edge passes over up to as many empty levels that are spread over fewer than ten atoms.", "run_times": ["r²SCAN and HSE06 on the channel's crystal in our DFT code (8 atoms): 64 s on 16 vCPUs (AMD EPYC).", "melt, quench and vibrations of the glass with PET-MAD, 6 runs (105 atoms): 2,543 to 3,599 s each on 4 vCPUs (AMD EPYC).", "r²SCAN relaxation of the glass in our DFT code, 6 runs (105 atoms): 509 to 1,582 s each on 16 vCPUs (AMD EPYC, Intel Xeon).", "levels of the glass in our DFT code, once with HSE06 and twice with dielectric-dependent PBE0, 6 runs (105 atoms): 310 to 677 s each on 16 vCPUs (AMD EPYC, Intel Xeon).", "melt and quench of the insulator on the channel with PET-MAD, 10 runs (260 atoms): 975 to 1,771 s each on 16 vCPUs (AMD EPYC).", "r²SCAN relaxation of the stack in our DFT code, 10 runs (260 atoms): 369 to 1,044 s each on 16 vCPUs (AMD EPYC, Intel Xeon)."]}